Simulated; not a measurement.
{"formula": "Na5Co3F12", "space_group": "P-62m", "property": "a calculation that gave no result", "of": {"calculation": "a sum over the Fermi surface"}, "method": {"name": "a sum over the Fermi surface, for the crystal as relaxed in r²SCAN+U (U = 2.3 eV on Co)", "program": "dft"}, "notes": ["The remaining notes are on the crystal's structure and ground state.", "r²SCAN+U can choose the wrong magnetic order, or give one to a crystal that really has none."], "caution": "The crystal's structure or ground state is in some doubt; see the notes after the results.", "structure": {"cell": {"a": 9.308, "c": 3.173}, "sites": [["Na", "2c", "1/3", "2/3", 0], ["Na", "3f", 0.2887, 0, 0], ["Co", "3g", 0.6659, 0, 0.5], ["F", "3f", 0.5326, 0, 0], ["F", "3f", 0.8048, 0, 0], ["F", "6k", 0.2051, 0.4453, 0.5]], "relaxed_in": "r²SCAN+U (U = 2.3 eV on Co)", "starting_structure": "a calculated one from the Alexandria database"}, "ground_state": {"method": "r²SCAN+U", "program": "dft", "energy_above_hull_meV_per_atom": 16, "magnetic_order": "ferromagnetic", "kind_of_order_is_decided_in_this_method": false}, "notes_on_the_results": {"notes": ["The sums over the Fermi surface didn't settle. Its pockets are too small for the densest k-meshes that were used.", "The remaining notes are on the crystal's structure and ground state.", "The magnetic order is undecided, since the lowest states are too close to rank with confidence.", "The crystal comes out as a metal with its U, which suits insulators: a U favours moments, and an order of charges or orbitals that would open a gap can be missed."]}, "run_times": {"this_calculation": ["r²SCAN+U single point with band energies, 36 runs (20 atoms, 576 k-points, spin-polarised): from 47 s (bands at 40 k-points) to 5.0 min (bands at 426 k-points) on 16 vCPUs, summing to 76 min.", "BoltzTraP2, band interpolation and Boltzmann transport, 5 runs (20 atoms, 3 bands): from 2 s (40 irreducible k-points) to 13 s (1,276 irreducible k-points) on 4 vCPUs (Intel Xeon), summing to 26 s.", "BoltzTraP2, band interpolation and Boltzmann transport, 2 runs (20 atoms, 3 bands): 71 s (3,280 irreducible k-points) and 8.8 min (8,526 irreducible k-points) on 32 vCPUs (AMD EPYC).", "Together these used 26 vCPU-hours."]}}